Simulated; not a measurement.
{"formula": "Li3Al2", "space_group": "R-3m", "property": "surface energy and work function", "of": {"face": "(0 1 -1 2)", "termination": "half a plane of Li, with Li at 0.66 Å and Al at 1.33 Å beneath it as cut"}, "method": {"name": "r²SCAN on a slab", "program": "dft", "known_error": "In our r²SCAN tests, work functions were 0.2 eV too low on average and up to 0.7 (37 faces of 16 crystals), and five elements' mean surface energies within 21% of measurement; compounds' are untested."}, "notes": ["The surface stress is rough: in our test on one face of a metal, it went from 0.8 to 1.9 N/m with the mesh and the thickness.", "The cut leaves half of one plane on each side, and a face that ends in a whole plane can have very different values.", "The cut breaks 41.8 Li–Al (2.74 to 3.22 Å), 20.9 Li–Li (2.74 to 3.24 Å) and 4.2 Al–Al (2.70 Å) bonds per nm², for the two new faces together.", "The slab is bare and stoichiometric. A learned potential (PET-OMat) chose its cut and starting positions, from which r²SCAN relaxed it. A reconstruction may have been missed, and no other thickness was tried."], "values": {"surface_energy_J_per_m2": 0.87, "work_function_eV": 3.08, "tensile_surface_stress_averaged_over_directions_N_per_m": 0.3, "outer_atoms_move_out_from_slab_middle_A": {"Li": -0.24}}, "structure": {"cell": {"a": 4.45, "c": 14.153}, "sites": [["Li", "3a", 0, 0, 0], ["Li", "6c", 0, 0, 0.4032], ["Al", "6c", 0, 0, 0.1961]], "relaxed_in": "r²SCAN", "starting_structure": "a calculated one from the Materials Project", "slab": {"atoms": 50, "thickness_A": 16.9, "surface_cell": {"a": 5.37, "b": 8.9, "gamma": 90.0}}}, "ground_state": {"method": "r²SCAN", "program": "dft", "energy_above_hull_meV_per_atom": 0, "magnetic_order": "none"}, "notes_on_the_results": {"notes": ["Another cut of this face gives 0.88 J/m², as the mean of its two sides."]}, "run_times": {"this_property": ["The learned potential PET-OMat, first guess at the structure, which DFT may not use (5 atoms): 8 s on 4 vCPUs (AMD EPYC).", "The learned potential PET-OMat, screening and relaxations of candidate slabs, 3 runs (at most 112 atoms): from 58 s (1 face) to 2.8 min (15 faces) on 16 vCPUs (AMD EPYC), summing to 4.8 min.", "r²SCAN relaxation in a fixed cell, 5 runs (cell with vacuum): from 9 s (15 atoms, 81 k-points, 4 steps) to 40 s (50 atoms, 35 k-points, 4 steps) on 16 vCPUs (AMD EPYC), summing to 1.7 min.", "r²SCAN single point, 4 runs: from 18 s (15 atoms, 169 k-points, cell with vacuum) to 45 s (5 atoms, 3,042 k-points) on 4 vCPUs (AMD EPYC), summing to 2.1 min.", "r²SCAN single point, 6 runs: from 14 s (20 atoms, 169 k-points, cell with vacuum) to 75 s (50 atoms, 77 k-points, cell with vacuum) on 16 vCPUs (AMD EPYC), summing to 2.7 min.", "Together these used 2.6 vCPU-hours.", "These runs were for 5 cuts of its faces together."]}}